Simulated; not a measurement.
{"series": "Loss of H from MH3(NEtMe) as a radical, in the gas", "what_changes": "the central atom, M", "about": "These values are gathered from the members' own records, and the series may have further members that aren't given here. A pair of members is compared in the methods that have both. The methods disagree on it if two put it in opposite orders, each by more than any stated margin, and it's otherwise too close to tell if one is within that margin. Signs are counted likewise. A percentage is null where the mean size is within the margin. Agreement between methods doesn't show that they're right.", "quantities": [{"quantity": "the reaction's enthalpy at 298 K, in kJ/mol", "methods_and_checks": ["Single points, in Gaussian bases, on PBE0-D3(BJ) structures, with shared vibrational and spin–orbit terms. CCSD(T) is in a triple-zeta basis, with MP2's correction to quadruple zeta. A member may never have been made. The check that follows covers only the members that are marked as within it. On 36 measured main-group bond enthalpies (nearly all to H, halogens or alkyls, and none of them to Ga or In), ωB97M-V is off by a mean of 10 kJ/mol (3.1%), and passes the marks that were set beforehand."], "members": [{"member": "SiH3(NEtMe)", "note": "It's within the check.", "ωB97M-V": 374.4, "PBE0-D3(BJ)": 350.9, "r²SCAN-D4": 351.0, "ωB97M(2)": 374.1, "CCSD(T)": 372.8}, {"member": "GeH3(NEtMe)", "note": "It's within the check.", "ωB97M-V": 328.5, "PBE0-D3(BJ)": 314.5, "r²SCAN-D4": 312.8, "ωB97M(2)": 334.3, "CCSD(T)": 336.5}, {"member": "SnH3(NEtMe)", "note": "It's within the check.", "ωB97M-V": 298.1, "PBE0-D3(BJ)": 280.8, "r²SCAN-D4": 275.7, "ωB97M(2)": 300.3, "CCSD(T)": 300.8}], "agreement": {"margin": 4.0, "all methods": {"on_each_member's_sign": {"agree": 3, "disagree": 0}, "on_each_pair's_order": {"agree": 3, "disagree": 0}}, "PBE0-D3(BJ) against ωB97M-V": {"on_each_member's_sign": {"agree": 3, "disagree": 0}, "on_each_pair's_order": {"agree": 3, "disagree": 0}, "mean_difference": -18.3, "mean_absolute_difference_as_percent_of_the_mean_size": 5.5, "mean_absolute_difference_in_changes_between_members_as_percent_of_their_mean_size": 12.5}, "r²SCAN-D4 against ωB97M-V": {"on_each_member's_sign": {"agree": 3, "disagree": 0}, "on_each_pair's_order": {"agree": 3, "disagree": 0}, "mean_difference": -20.5, "mean_absolute_difference_as_percent_of_the_mean_size": 6.1, "mean_absolute_difference_in_changes_between_members_as_percent_of_their_mean_size": 10.1}, "ωB97M(2) against ωB97M-V": {"on_each_member's_sign": {"agree": 3, "disagree": 0}, "on_each_pair's_order": {"agree": 3, "disagree": 0}, "mean_difference": 2.57, "mean_absolute_difference_as_percent_of_the_mean_size": 0.8, "mean_absolute_difference_in_changes_between_members_as_percent_of_their_mean_size": 8.0}, "CCSD(T) against ωB97M-V": {"on_each_member's_sign": {"agree": 3, "disagree": 0}, "on_each_pair's_order": {"agree": 3, "disagree": 0}, "mean_difference": 3.03, "mean_absolute_difference_as_percent_of_the_mean_size": 1.2, "mean_absolute_difference_in_changes_between_members_as_percent_of_their_mean_size": 12.6}}}, {"quantity": "the length of the bond that breaks, in Å", "methods_and_checks": ["Relaxed in PBE0-D3(BJ), in the DFT code. On 33 measured gas-phase bond lengths, PBE0-D3(BJ) is off by a mean of 0.009 Å (0.5%), and passes the marks that were set beforehand."], "members": [{"member": "SiH3(NEtMe)", "PBE0-D3(BJ)": 1.496}, {"member": "GeH3(NEtMe)", "PBE0-D3(BJ)": 1.543}, {"member": "SnH3(NEtMe)", "PBE0-D3(BJ)": 1.721}]}]}